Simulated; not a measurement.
{"formula": "Ba5SrIn6", "space_group": "Immm", "property": "magnetic moments under pressure", "method": {"name": "r²SCAN, from cells of slightly less and more volume with the shape and atoms relaxed, at 0 K", "program": "dft", "known_error": "In our tests of r²SCAN on three strongly magnetic metals, the net moment's fall with pressure was within 12% of the measured one in two of them, but three times too small in YFe₂, and in 29 crystals whose d ln m/d ln V was 1 or more, another meta-GGA found no magnetic order in half, and typically differed by a factor of two in the rest."}, "caution": "The crystal's structure or ground state is in some doubt; see the notes after the results.", "structure": {"cell": {"a": 6.066, "b": 8.309, "c": 18.131}, "sites": [["Ba", "2a", 0, 0, 0], ["Ba", "4i", 0, 0, 0.3204], ["Ba", "4j", 0.5, 0, 0.1579], ["Sr", "2d", 0.5, 0, 0.5], ["In", "4h", 0, 0.2077, 0.5], ["In", "8l", 0, 0.2775, 0.1614]], "relaxed_in": "r²SCAN", "starting_structure": "a calculated one from the Alexandria database"}, "values": {"log_moment_slope_with_log_volume": 4.56, "hydrostatic_bulk_modulus_GPa": 23.3}, "ground_state": {"method": "r²SCAN", "program": "dft", "energy_above_hull_meV_per_atom": 41, "magnetic_order": "antiferromagnetic"}, "notes_on_the_results": {"notes": ["With 2% less and more volume (steps of 0.02 in ln V), and the shape and atoms relaxed, in the same magnetic order, the pressure changes by +0.49 and −0.44 GPa, which is a bulk modulus of 23.3 GPa. Each 1% of volume changes a by 0.32%, b by 0.38% and c by 0.30%.", "The integral of the spin density's size, which is 0.33 μB per atom, changes by −9.01% when squeezed and by +9.21% when stretched, so d ln m/d ln V is 4.56.", "The remaining notes are on the crystal's structure and ground state.", "Only some starts reach its moments, and DFT often gives such a metal moments that the real one lacks, so this one's may not be real."]}, "run_times": {"this_property": ["r²SCAN relaxation in a fixed cell, 8 runs (12 atoms, 192 k-points, spin-polarised): from 63 s (2 steps) to 3.3 min (3 steps) on 16 vCPUs, summing to 13 min."]}}